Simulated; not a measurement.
{"formula": "Ba2Bi2CuZnF14", "space_group": "C2/c", "property": "magnetic ground state among collinear orders", "method": {"name": "r²SCAN+U (U = 3 eV on Cu)", "program": "dft", "known_error": "It can choose the wrong order, or give one to a crystal that really has none, and on three antiferromagnets of divalent Cu in our tests, r²SCAN with a U made the strongest coupling 1.3 to 1.9 times the measured one. Its competing phases and elements may have used any of our builds. Put on one zero, their energies agreed within 0.13 meV per atom in nine of ten, but about one magnetic run in fifty ended in another state."}, "notes": ["The moments are spins alone, and a site's is that within a sphere whose radius is about 0.4 of its atom's shortest bond.", "A label such as F2 counts that element's sites, in the structure's order.", "The values with spin–orbit coupling rest on a further run, with no atom moved and the spins started along c. All the others leave it out.", "In our tests on five chlorides and bromides, the gap in r²SCAN with a U was up to 1.5 eV too narrow. We have tested no fluoride, whose gap may be several eV too narrow.", "Where Cu is beyond divalent, the gap and the moments can be false: r²SCAN with a U gave both to LaCuO₃, whose films are paramagnetic metals (Wang et al., arXiv:2504.07369, 2025)."], "caution": "Some of these results are doubtful; see the notes after them.", "structure": {"cell": {"a": 14.366, "b": 5.13, "c": 16.524, "beta": 88.41}, "sites": [["Ba", "8f", 0.1832, 0.4205, 0.1324], ["Bi", "8f", 0.1058, 0.4578, 0.3801], ["Cu", "4a", 0, 0, 0], ["Zn", "4e", 0, 0.9469, 0.25], ["F", "8f", 0.0202, 0.3309, 0.6725], ["F", "8f", 0.0319, 0.146, 0.1021], ["F", "8f", 0.0729, 0.3147, 0.5168], ["F", "8f", 0.1036, 0.177, 0.2636], ["F", "8f", 0.1381, 0.1691, 0.9399], ["F", "8f", 0.1776, 0.3294, 0.7801], ["F", "8f", 0.2447, 0.1045, 0.5969]], "relaxed_in": "r²SCAN+U (U = 3 eV on Cu)", "starting_structure": "a calculated one from the Materials Project"}, "values": {"magnetic_order": "ferromagnetic", "kind_of_order_is_decided_in_this_method": false, "net_moment_μB_per_formula_unit": 1.0, "magnetisation_T": 0.038, "site_moments_μB": {"Cu": 0.8, "F2": 0.05, "F3": 0.05}, "with_spin_orbit": {"sizes_of_spin_moments_μB": {"Cu": 0.8}, "net_spin_moment_μB_per_formula_unit": 1.0}, "without_it_on_the_same_k_points": {"sizes_of_spin_moments_μB": {"Cu": 0.8}, "net_spin_moment_μB_per_formula_unit": 1.0}}, "ground_state": {"method": "r²SCAN+U", "program": "dft", "energy_above_hull_meV_per_atom": 51}, "notes_on_the_results": {"notes": ["The lowest orders that were compared lie within 1 meV per magnetic atom of each other, so in this method the crystal would order only below about 10 K, if at all, unless other pairs of spins couple more strongly.", "The magnetic order is undecided, since the lowest states are too close to rank with confidence. One of them has opposed spins and no net moment, and the values are for another.", "This is the lowest state found from 11 collinear starts. With the full k-points, and relaxed only where that promised a gain, the best other state, in which the share of Cu–Cu pairs that are opposed is none at 5.13 Å, none at 7.63 Å and all at 8.26 Å, lies within 0.1 meV per Cu of it.", "The electrons with a U may settle in several states, and this is the lowest that a search found in this cell."]}}